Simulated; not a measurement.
{"formula": "Zr6In2N", "space_group": "Fm-3m", "property": "surface energy and work function", "of": {"face": "(1 1 1)", "termination": "Zr3In, with N at 1.31 Å beneath it as cut"}, "method": {"name": "r²SCAN on a slab", "program": "dft", "known_error": "In our r²SCAN tests on four faces of Fe and Ni, work functions were 0.25 to 1.0 eV too low, and Fe's mean surface energy matched measurement; other magnets' are untested."}, "notes": ["The slab was started in the crystal's magnetic order, and no other was tried at the face.", "The surface stress is rough: in our test on one face of a metal, it went from 0.8 to 1.9 N/m with the mesh and the thickness.", "The cut breaks 17.1 Zr–In (3.18 Å) and 17.1 Zr–Zr (3.15 Å) bonds per nm², for the two new faces together.", "The slab is bare and stoichiometric. A learned potential (PET-OMat) chose its cut and starting positions, from which r²SCAN relaxed it. A reconstruction may have been missed, and no other thickness was tried."], "caution": "The crystal's structure or ground state is in some doubt; see the notes after the results.", "values": {"surface_energy_J_per_m2": 1.54, "work_function_eV": 4.01, "tensile_surface_stress_averaged_over_directions_N_per_m": 2.0, "outer_atoms_move_out_from_slab_middle_A": {"In": 0.15, "Zr": -0.02}}, "structure": {"cell": {"a": 9.006}, "sites": [["Zr", "24e", 0.2526, 0, 0], ["In", "8c", 0.25, 0.25, 0.25], ["N", "4a", 0, 0, 0]], "relaxed_in": "r²SCAN", "starting_structure": "a calculated one from the Alexandria database", "slab": {"atoms": 18, "thickness_A": 10.4, "surface_cell": {"a": 6.37, "b": 6.37, "gamma": 120.0}}}, "ground_state": {"method": "r²SCAN", "program": "dft", "energy_above_hull_meV_per_atom": 79, "magnetic_order": "ferromagnetic", "kind_of_order_is_decided_in_this_method": false}, "notes_on_the_results": {"notes": ["The remaining notes are on the crystal's structure and ground state.", "The magnetic order is undecided, since the lowest states are too close to rank with confidence. DFT often gives a metal weak moments that the real one lacks, so this one's may not be real."]}, "run_times": {"this_property": ["The learned potential PET-OMat, first guess at the structure, which DFT may not use (9 atoms): 8 s on 4 vCPUs (Intel Xeon).", "The learned potential PET-OMat, screening and relaxations of candidate slabs, 3 runs (at most 96 atoms): from 32 s (1 face) to 55 s (7 faces) on 16 vCPUs, summing to 2.1 min.", "r²SCAN relaxation in a fixed cell, 3 runs (spin-polarised, cell with vacuum): from 50 s (18 atoms, 36 k-points, 6 steps) to 5.1 min (36 atoms, 24 k-points, 9 steps) on 16 vCPUs, summing to 8.8 min.", "r²SCAN relaxation in a fixed cell, 2 runs (27 atoms, 36 k-points, spin-polarised, cell with vacuum, 5 steps): 5.3 to 7.0 min each on 4 vCPUs (Intel Xeon 6975P-C).", "r²SCAN single point, 5 runs (spin-polarised): from 19 s (18 atoms, 81 k-points, cell with vacuum) to 4.5 min (9 atoms, 1,134 k-points) on 16 vCPUs, summing to 12 min.", "r²SCAN single point, 6 runs: from 70 s (9 atoms, 1,215 k-points) to 5.4 min (9 atoms, 1,215 k-points, spin-polarised) on 4 vCPUs, summing to 14 min.", "Together these used 7.7 vCPU-hours.", "These runs were for 4 cuts of its faces together."]}}